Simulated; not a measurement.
{"formula": "Zn2SnSiAs4", "space_group": "I-4", "property": "point defect", "of": {"defect": "Ce on Zn's site", "site": ["Zn", "2c", 0, 0.5, 0.25]}, "method": {"name": "r²SCAN supercell at one k-point, searched from several starting structures in PBEsol, corrected for its size, and set against HSE06's band edges", "program": "VASP 6.6.1, with our DFT code for the band edges and the permittivity, our DFT code for the search for higher spins, and pydefect 0.10.1 for the correction", "known_error": "Levels of a 4f shell weren't checked against measurement, but in r²SCAN Eu's lay 1.1 and 2.9 eV nearer the valence band, in two crystals, than an empirical model of spectra puts them; formation energies were 0.5 eV off for Schottky and Frenkel pairs, nearly all in halides, and a like calculation of neutral oxygen vacancies was 0.8 eV off."}, "caution": "Some of these results are doubtful; see the notes after them.", "structure": {"cell": {"a": 5.733, "c": 11.356}, "sites": [["Zn", "2a", 0, 0, 0], ["Zn", "2c", 0, 0.5, 0.25], ["Sn", "2b", 0, 0, 0.5], ["Si", "2d", 0, 0.5, 0.75], ["As", "8g", 0.2297, 0.2454, 0.8672]], "relaxed_in": "r²SCAN", "starting_structure": "a calculated one from the Open Quantum Materials Database"}, "values": {"host_band_gap_eV": 1.36, "stable_charges": [1, -1], "further_charges_may_be_stable": true, "transition_levels": [{"charges": "+1/-1", "above_valence_band_eV": 1.22, "below_conduction_band_eV": 0.14}], "formation_energy_with_fermi_level_at_valence_band_top_eV": {"+2": 1.96, "+1": 1.83, "0": 3.1, "-1": 4.28, "-2": 6.01, "-3": 7.62}, "formation_energy_with_fermi_level_in_mid_gap_eV": 2.51, "growth_for_these_energies": {"favours_the_defect": "most", "chemical_potentials_from_elements_at_0_K_eV": {"Ce": -3.41, "Zn": -0.78}, "in_equilibrium_with": ["the phases into which the crystal would decompose, in its place", "solid ZnSiAs₂ from the Materials Project", "solid CeAs from the Materials Project", "solid SiAs (structure by analogy)"]}, "unpaired_electrons": {"+1": 1, "-1": 1}, "capture_of_a_carrier": {"charge_before": -1, "captures": "hole", "zero_phonon_line_eV": 1.18, "relaxation_energy_eV": null, "mean_phonon_energy_meV": null, "huang_rhys_factor": null, "classical_barrier_to_nonradiative_capture_eV": null, "emission_peak_if_radiative_eV": null, "emission_width_at_300_K_eV": null}}, "ground_state": {"method": "r²SCAN", "program": "our DFT code", "energy_above_hull_meV_per_atom": 7, "magnetic_order": "none"}, "notes_on_the_results": {"notes": ["Charges from +2 to −4 were calculated, in a supercell of 48 atoms whose images lie 10.7 Å apart. There, at one mean-value k-point, away from Γ, VASP relaxed 31 defect structures with PBEsol, and then, with r²SCAN, the best at each charge that the defect held. A relaxation stops, often at its first step in the second functional, once it is predicted to gain under 4 meV more in the first or 8 meV in the second, and that gain is counted. One that runs out of steps may have up to 50 meV left. The size correction (after Kumagai and Oba) uses a static permittivity of 14.0 to 14.2 by axis. Of two sites it is on the one that is lowest at a charge of +2, by 0.28 eV in PBEsol. Its other charges were started only there, and on another site its levels may differ.", "Aligned by the mean electrostatic potential, HSE06's valence-band top lies 0.20 eV below r²SCAN's, and its conduction-band bottom 0.19 eV above r²SCAN's, whose gap is 0.97 eV with the supercell's settings. These values leave out spin–orbit coupling, which narrows the ground state's gap by 0.10 eV. Unless it is said below, a deep level stays put while those edges move, so its depth changes by that edge's shift.", "The level (+1/−1) takes more than one electron at once, but there the charge 0 lies 0.05 eV higher, so near that a negative U isn't shown.", "At a charge of +1, with one unpaired electron and 96% of the atoms' spin on one Ce, it has 4 As at 2.79 to 3.22 Å, 1 Zn at 3.31 Å and 1 Sn at 3.37 Å, where Zn had 4 As at 2.48 Å, and lies 1.0 Å off the site. At a charge of −1, with one unpaired electron and 96% of the atoms' spin on one Ce, it has 4 As at 2.86 to 3.27 Å, 1 Sn at 3.07 Å, 1 Si at 3.26 Å and 1 Zn at 3.44 Å, where Zn had 4 As at 2.48 Å, and lies 1.1 Å off the site, and one Sn atom has moved 1.2 Å towards the defect's site.", "These energies put the crystal 7 meV per atom above its competing phases of other formulas, which is within the functional's error, so it is taken as level with them, which narrows the chemical potentials' range or fixes them.", "Where a closed shell's last filled and first empty orbitals lay close in energy and were at least partly localised, our DFT code relaxed it in r²SCAN both without spin and as a triplet. For the charge of +2, where they lay 0.30 eV apart, the triplet was then relaxed in VASP too, and there it puts a hole into the valence band, and so isn't counted as a state of the defect; its total energy is 0.04 eV lower than the closed shell's. With the true, wider gap the defect might hold such a triplet, so the spin at +2 is unsure in r²SCAN. No state with opposed spins and no net moment was sought.", "At a charge of −1 the defect can capture a hole from the valence-band top, which frees 1.18 eV. The energy that the atoms then give to phonons is uncertain, since before they move the captured carrier may lie partly in a band, so it isn't given, and nor is what follows from it. Any error in HSE06's gap passes into these energies. This capture is at the level (0/−1), 1.18 eV above the valence-band top and 0.19 eV below the conduction-band bottom. That isn't among the levels above, since the state at a charge of 0 misses being stable by 0.05 eV where it comes nearest. In that state, with two unpaired electrons and 79% of the atoms' spin on one Ce, it has 4 As at 2.88 to 3.03 Å, 1 Sn at 3.35 Å and 1 Zn at 3.43 Å, where Zn had 4 As at 2.48 Å, and lies 0.9 Å off the site, and one As atom has moved 1.2 Å away from the defect's site. Transitions within Ce's own d or f shells weren't calculated.", "At a charge of −4 at least one starting structure didn't settle, or rearranged the whole cell, and is left out. Where Ce has a partly filled d or f shell, its levels are less sure, since r²SCAN misplaces such a shell. Spin–orbit coupling is left out, though it is strong in the f shell of Ce.", "With the Fermi level at the valence-band top, the formation energy is 9.89 eV at a charge of −4. By these runs that charge is never stable, and in a larger cell the defect may not keep it.", "The supercell's shape and volume were held, and the strain around this Ce reaches its images, so the formation energies may be too high or too low.", "Each charge's spin was chosen at a k-point that splits degenerate levels, and in PBEsol unless another came close there or a triplet was run as above, so a higher one may be the true one. Only the nearest neighbours are listed, so longer bonds may be left out.", "The remaining notes are on the crystal's structure and ground state.", "At its size, the gap in r²SCAN is typically 20 to 40% too narrow, by our tests, and can be under half the real one."]}, "run_times": {"this_property": ["Our DFT code, r²SCAN single point (8 atoms, 4×4×4 k-mesh): 9 s on 4 vCPUs (AMD EPYC).", "Our DFT code, HSE06 single point with band energies (8 atoms, 75 k-points, bands at 3 k-points): 60 s on 16 vCPUs (AMD EPYC).", "Our DFT code, r²SCAN single point with band energies (8 atoms, 5×5×5 k-mesh, bands at 4 k-points): 12 s on 4 vCPUs (AMD EPYC).", "Our DFT code, r²SCAN DFPT Γ-point phonons, permittivity and Born charges with their ground state (8 atoms, 128 k-points, further k-points of its own for the field's response): 63 s on 16 vCPUs (AMD EPYC).", "pydefect, finite-size charge corrections, 36 runs: 2 to 4 s each on 4 vCPUs, summing to 84 s.", "Our DFT code, r²SCAN relaxation of a supercell's atoms, to compare its spins, 2 runs (48 atoms, 1 k-point): 98 s (3 steps) and 16 min (spin-polarised, 9 steps) on 4 vCPUs (Intel Xeon).", "Its runs, timed or not, include those on the perfect crystal, and any on an element, but not those behind its hull of competing phases."]}}